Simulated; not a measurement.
{"formula": "Ca4H5Si3B5O20", "space_group": "P1", "property": "electric field gradients and quadrupole couplings", "method": {"name": "r²SCAN", "program": "dft", "known_error": "In our tests on 74 crystals, 83 quadrupole couplings of various elements lay typically 10% from the measured ones, and within 25% four times in five, though small ones can be far off."}, "notes": ["The gradients are for atoms at rest. Vzz is the tensor's principal value of largest size. A coupling is the size of eQVzz/h, for the isotope's tabulated quadrupole moment Q (Stone, IAEA, INDC(NDS)-0833, 2021). A site's number counts its element's sites in the structure's order.", "Our tests had no ²H. Where water or a CH₃, NH₃ or NH₄ group turns, a measured coupling is an average, and can be far smaller.", "The remaining notes are on the crystal's structure and ground state.", "The gap in r²SCAN is typically 20 to 30% too narrow, by our tests."], "caution": "Some of these results are doubtful; see the notes after them.", "structure": {"cell": {"a": 4.787, "b": 7.574, "c": 9.522, "alpha": 89.66, "beta": 89.44, "gamma": 89.46}, "sites": [["Ca", "1a", 0, 0, 0], ["Ca", "1a", 0.0029, 0.2889, 0.503], ["Ca", "1a", 0.9787, 0.7771, 0.3305], ["Ca", "1a", 0.9859, 0.499, 0.8351], ["H", "1a", 0.1876, 0.4575, 0.2306], ["H", "1a", 0.1825, 0.8488, 0.7459], ["H", "1a", 0.4427, 0.8641, 0.1576], ["H", "1a", 0.7981, 0.9232, 0.5889], ["H", "1a", 0.7975, 0.3715, 0.0877], ["Si", "1a", 0.4623, 0.6272, 0.5819], ["Si", "1a", 0.5201, 0.1347, 0.2543], ["Si", "1a", 0.5212, 0.1577, 0.7554], ["B", "1a", 0.4164, 0.9812, 0.5101], ["B", "1a", 0.4211, 0.3115, 0.0112], ["B", "1a", 0.4851, 0.6379, 0.0754], ["B", "1a", 0.5548, 0.7936, 0.8351], ["B", "1a", 0.5621, 0.4896, 0.3172], ["O", "1a", 0.2368, 0.488, 0.6285], ["O", "1a", 0.2423, 0.7994, 0.835], ["O", "1a", 0.2512, 0.487, 0.3244], ["O", "1a", 0.2928, 0.7844, 0.1273], ["O", "1a", 0.2953, 0.8053, 0.523], ["O", "1a", 0.3088, 0.0595, 0.3785], ["O", "1a", 0.3114, 0.2362, 0.8797], ["O", "1a", 0.3131, 0.1949, 0.1264], ["O", "1a", 0.3131, 0.4902, 0.0294], ["O", "1a", 0.3183, 0.0904, 0.6281], ["O", "1a", 0.6629, 0.7097, 0.9612], ["O", "1a", 0.6675, 0.5868, 0.1956], ["O", "1a", 0.6624, 0.6946, 0.7098], ["O", "1a", 0.6698, 0.567, 0.4497], ["O", "1a", 0.6653, 0.9767, 0.8242], ["O", "1a", 0.6792, 0.3067, 0.3151], ["O", "1a", 0.7281, 0.9747, 0.5025], ["O", "1a", 0.7329, 0.3044, 0.0076], ["O", "1a", 0.7335, 0.9846, 0.2028], ["O", "1a", 0.7566, 0.2891, 0.7061]], "relaxed_in": "r²SCAN", "starting_structure": "a calculated one from the Materials Project"}, "values": {"sites": {"Ca1": {"Vzz_1e21_V_per_m2": 1.94, "asymmetry": 0.87, "isotope": "43Ca", "quadrupole_coupling_size_MHz": 1.91, "highest_NQR_line_MHz": 0.377}, "Ca2": {"Vzz_1e21_V_per_m2": -2.86, "asymmetry": 0.58, "isotope": "43Ca", "quadrupole_coupling_size_MHz": 2.82, "highest_NQR_line_MHz": 0.584}, "Ca3": {"Vzz_1e21_V_per_m2": -1.95, "asymmetry": 0.56, "isotope": "43Ca", "quadrupole_coupling_size_MHz": 1.92, "highest_NQR_line_MHz": 0.398}, "Ca4": {"Vzz_1e21_V_per_m2": -1.88, "asymmetry": 0.39, "isotope": "43Ca", "quadrupole_coupling_size_MHz": 1.86, "highest_NQR_line_MHz": 0.392}, "H1": {"Vzz_1e21_V_per_m2": 3.78, "asymmetry": 0.09, "isotope": "2H", "quadrupole_coupling_size_MHz": 0.261, "highest_NQR_line_MHz": 0.201}, "H2": {"Vzz_1e21_V_per_m2": 3.98, "asymmetry": 0.08, "isotope": "2H", "quadrupole_coupling_size_MHz": 0.275, "highest_NQR_line_MHz": 0.212}, "H3": {"Vzz_1e21_V_per_m2": 3.12, "asymmetry": 0.15, "isotope": "2H", "quadrupole_coupling_size_MHz": 0.216, "highest_NQR_line_MHz": 0.17}, "H4": {"Vzz_1e21_V_per_m2": 3.98, "asymmetry": 0.07, "isotope": "2H", "quadrupole_coupling_size_MHz": 0.275, "highest_NQR_line_MHz": 0.212}, "H5": {"Vzz_1e21_V_per_m2": 3.79, "asymmetry": 0.08, "isotope": "2H", "quadrupole_coupling_size_MHz": 0.262, "highest_NQR_line_MHz": 0.202}, "Si1": {"Vzz_1e21_V_per_m2": -3.65, "asymmetry": 0.56}, "Si2": {"Vzz_1e21_V_per_m2": -2.49, "asymmetry": 0.21}, "Si3": {"Vzz_1e21_V_per_m2": -3.73, "asymmetry": 0.49}, "B1": {"Vzz_1e21_V_per_m2": 0.196, "asymmetry": 0.99, "isotope": "11B", "quadrupole_coupling_size_MHz": 0.192, "highest_NQR_line_MHz": 0.111}, "B2": {"Vzz_1e21_V_per_m2": -0.41, "asymmetry": 0.15, "Vzz_axis": "towards a neighbouring O", "isotope": "11B", "quadrupole_coupling_size_MHz": 0.403, "highest_NQR_line_MHz": 0.202}, "B3": {"Vzz_1e21_V_per_m2": 0.37, "asymmetry": 0.32, "Vzz_axis": "at 80° to its shortest bond (to O)", "isotope": "11B", "quadrupole_coupling_size_MHz": 0.36, "highest_NQR_line_MHz": 0.183}, "B4": {"Vzz_1e21_V_per_m2": -0.5, "asymmetry": 0.25, "Vzz_axis": "towards a neighbouring O", "isotope": "11B", "quadrupole_coupling_size_MHz": 0.491, "highest_NQR_line_MHz": 0.248}, "B5": {"Vzz_1e21_V_per_m2": -0.46, "asymmetry": 0.25, "Vzz_axis": "towards a neighbouring O", "isotope": "11B", "quadrupole_coupling_size_MHz": 0.448, "highest_NQR_line_MHz": 0.226}, "O1": {"Vzz_1e21_V_per_m2": 4.49, "asymmetry": 0.38, "isotope": "17O", "quadrupole_coupling_size_MHz": 2.78, "highest_NQR_line_MHz": 0.812}, "O2": {"Vzz_1e21_V_per_m2": 12.1, "asymmetry": 0.75, "isotope": "17O", "quadrupole_coupling_size_MHz": 7.49, "highest_NQR_line_MHz": 2.06}, "O3": {"Vzz_1e21_V_per_m2": 11.3, "asymmetry": 0.88, "isotope": "17O", "quadrupole_coupling_size_MHz": 7.02, "highest_NQR_line_MHz": 1.89}, "O4": {"Vzz_1e21_V_per_m2": -10.6, "asymmetry": 0.75, "isotope": "17O", "quadrupole_coupling_size_MHz": 6.58, "highest_NQR_line_MHz": 1.81}, "O5": {"Vzz_1e21_V_per_m2": 7.91, "asymmetry": 0.6, "isotope": "17O", "quadrupole_coupling_size_MHz": 4.9, "highest_NQR_line_MHz": 1.38}, "O6": {"Vzz_1e21_V_per_m2": 7.77, "asymmetry": 0.54, "isotope": "17O", "quadrupole_coupling_size_MHz": 4.81, "highest_NQR_line_MHz": 1.37}, "O7": {"Vzz_1e21_V_per_m2": 8.17, "asymmetry": 0.6, "isotope": "17O", "quadrupole_coupling_size_MHz": 5.06, "highest_NQR_line_MHz": 1.43}, "O8": {"Vzz_1e21_V_per_m2": 7.83, "asymmetry": 0.74, "isotope": "17O", "quadrupole_coupling_size_MHz": 4.85, "highest_NQR_line_MHz": 1.34}, "O9": {"Vzz_1e21_V_per_m2": 9.55, "asymmetry": 0.62, "isotope": "17O", "quadrupole_coupling_size_MHz": 5.91, "highest_NQR_line_MHz": 1.66}, "O10": {"Vzz_1e21_V_per_m2": 8.57, "asymmetry": 0.54, "isotope": "17O", "quadrupole_coupling_size_MHz": 5.31, "highest_NQR_line_MHz": 1.51}, "O11": {"Vzz_1e21_V_per_m2": 9.73, "asymmetry": 0.61, "isotope": "17O", "quadrupole_coupling_size_MHz": 6.03, "highest_NQR_line_MHz": 1.7}, "O12": {"Vzz_1e21_V_per_m2": 9.6, "asymmetry": 0.63, "isotope": "17O", "quadrupole_coupling_size_MHz": 5.94, "highest_NQR_line_MHz": 1.67}, "O13": {"Vzz_1e21_V_per_m2": 8.61, "asymmetry": 0.52, "isotope": "17O", "quadrupole_coupling_size_MHz": 5.33, "highest_NQR_line_MHz": 1.53}, "O14": {"Vzz_1e21_V_per_m2": 8.37, "asymmetry": 0.56, "isotope": "17O", "quadrupole_coupling_size_MHz": 5.18, "highest_NQR_line_MHz": 1.47}, "O15": {"Vzz_1e21_V_per_m2": 8.64, "asymmetry": 0.48, "isotope": "17O", "quadrupole_coupling_size_MHz": 5.35, "highest_NQR_line_MHz": 1.54}, "O16": {"Vzz_1e21_V_per_m2": 8.16, "asymmetry": 0.62, "isotope": "17O", "quadrupole_coupling_size_MHz": 5.05, "highest_NQR_line_MHz": 1.42}, "O17": {"Vzz_1e21_V_per_m2": 12.1, "asymmetry": 0.8, "isotope": "17O", "quadrupole_coupling_size_MHz": 7.5, "highest_NQR_line_MHz": 2.05}, "O18": {"Vzz_1e21_V_per_m2": 11.6, "asymmetry": 0.86, "isotope": "17O", "quadrupole_coupling_size_MHz": 7.15, "highest_NQR_line_MHz": 1.93}, "O19": {"Vzz_1e21_V_per_m2": 4.41, "asymmetry": 0.41, "isotope": "17O", "quadrupole_coupling_size_MHz": 2.73, "highest_NQR_line_MHz": 0.795}, "O20": {"Vzz_1e21_V_per_m2": 4.64, "asymmetry": 0.3, "isotope": "17O", "quadrupole_coupling_size_MHz": 2.87, "highest_NQR_line_MHz": 0.846}}}, "ground_state": {"method": "r²SCAN", "program": "dft", "energy_above_hull_meV_per_atom": 2, "magnetic_order": "none"}, "notes_on_the_results": {"notes": ["By Löwdin's projections, B2's p orbital along the axis of Vzz holds 0.60 electrons, and the two across it 0.58 each on average; B4's p orbital along the axis of Vzz holds 0.60 electrons, and the two across it 0.58 each on average; B5's p orbital along the axis of Vzz holds 0.60 electrons, and the two across it 0.58 each on average. These counts move charge from anions to cations, so they compare only between sites with like neighbours, and to about 0.03 electron. In our tests an imbalance of under 0.2 electron followed the gradient poorly.", "Where the asymmetry is near 1, Vzz's sign and axis say little."]}, "run_times": {"this_property": ["r²SCAN single point with electric field gradients (37 atoms, 108 k-points): 35 s on 16 vCPUs (Intel Xeon).", "r²SCAN single point (37 atoms, 108 k-points): 26 s on 16 vCPUs (AMD EPYC).", "Together these used 16 vCPU-minutes."]}}